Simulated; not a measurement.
{"formula": "Ti2FeGa2", "space_group": "I4_1/amd", "property": "plasma frequency and Fermi velocity", "method": {"name": "r²SCAN", "program": "The DFT code and BoltzTraP2 26.3.1", "known_error": "In our tests on 28 metals, its plasma frequencies missed the measured ones by 13% in the median and were mostly too high, most of all in the magnets Fe and FeSn, at 1.7 and 2.6 times the measured."}, "notes": ["BoltzTraP2 interpolated the bands from 335 irreducible k-points. The sums over the Fermi surface are at 300 K, without spin–orbit coupling. The plasma frequency is Drude's, unscreened. All electrons are taken to have one mean free path λ, which isn't calculated. Correlations that make electrons heavier are left out.", "These are the figures of the magnetic order that is given, and can change much with that order.", "The remaining notes are on the crystal's structure and ground state.", "r²SCAN puts the magnetic metals Cr, Fe and Co too low in energy beside many of their compounds, so one that has been made can seem unstable, most of all where that element is among its competing phases."], "caution": "Some of these results are doubtful; see the notes after them.", "structure": {"origin_choice": 2, "cell": {"a": 4.084, "c": 18.213}, "sites": [["Ti", "8e", 0, 0.25, 0.0543], ["Fe", "4a", 0, 0.75, 0.125], ["Ga", "8e", 0, 0.25, 0.2007]], "relaxed_in": "r²SCAN", "starting_structure": "a calculated one from the Alexandria database"}, "values": {"plasma_frequency_eV": 1.28, "rms_fermi_velocity_1e5_m_per_s": 2.3, "resistivity_times_mean_free_path_1e-16_ohm_m2": 73.0, "lowest_plasma_frequency_eV": 0.97, "highest_plasma_frequency_eV": 1.41, "resistivity_times_mean_free_path_along_best_axis_1e-16_ohm_m2": 62.2, "resistivity_times_mean_free_path_along_worst_axis_1e-16_ohm_m2": 112, "spin_polarisation_of_current_percent": -63}, "ground_state": {"method": "r²SCAN", "program": "dft", "energy_above_hull_meV_per_atom": 75, "magnetic_order": "ferrimagnetic", "kind_of_order_is_decided_in_this_method": false}, "notes_on_the_results": {"notes": ["The plasma frequency is 1.41 eV in the ab plane and 0.97 along c, with a root mean square of 1.28.", "The resistivity times λ is 62.2 × 10⁻¹⁶ Ω m² in the ab plane and 112 along c, with a harmonic mean of 73.0.", "The mean plasma frequency is 0.55 eV for the majority spin and 1.15 eV for the minority spin, which add in squares. In these sums the two spins have 0.06 and 0.12 states per eV and atom, with root-mean-square velocities of 1.79 and 2.49 × 10⁵ m/s. With one relaxation time, the current's spin polarisation is 63%, in favour of the minority spin.", "In this method it has few carriers, whose number rests on a slight overlap of the bands, so these figures are only rough.", "The remaining notes are on the crystal's structure and ground state.", "The magnetic order is undecided, since the lowest states are too close to rank with confidence. DFT often gives a metal weak moments that the real one lacks, so this one's may not be real."]}, "run_times": {"this_property": ["r²SCAN single point with band energies, 5 runs (10 atoms, 576 k-points, spin-polarised): from 20 s (bands at 60 k-points) to 37 s (bands at 320 k-points) on 16 vCPUs (AMD EPYC), summing to 2.3 min.", "BoltzTraP2, band interpolation and Boltzmann transport, 3 runs (10 atoms, 12 bands): from 4 s (60 irreducible k-points) to 5 s (335 irreducible k-points) on 4 vCPUs (AMD EPYC), summing to 14 s.", "Together these used 38 vCPU-minutes."]}}